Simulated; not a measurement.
{"formula": "Cr12P7", "space_group": "P-6", "property": "magnetic ground state among collinear orders", "method": {"name": "r²SCAN", "program": "dft", "known_error": "On metals of V to Ni other than oxides and halides in our tests, it told rightly whether a magnet has a net moment or is an antiferromagnet in 82 of 96, made strong magnets' net moments 14% too large on average, and gave moments to 13 of 22 that have no magnetic order."}, "notes": ["The moments are spins alone, and a site's is that within a sphere whose radius is about 0.4 of its atom's shortest bond.", "A label such as Cr1 counts that element's sites, in the structure's order.", "The polarisation is averaged over about 0.1 eV.", "Moments that are too large can reverse the polarisation's sign, as they do in iron.", "r²SCAN puts the magnetic metals Cr, Fe and Co too low in energy beside many of their compounds, so one that has been made can seem unstable, most of all where that element is among its competing phases.", "In our tests r²SCAN made most magnetic metals' net moments too large, a few by over half. A weak moment can be several times too large, and even a large one may not be real.", "r²SCAN's large moments on Cr made several metals' volumes over 5% too large in our tests."], "caution": "Some of these results are doubtful; see the notes after them.", "structure": {"cell": {"a": 8.987, "c": 3.473}, "sites": [["Cr", "3j", 0.0154, 0.27, 0], ["Cr", "3j", 0.1381, 0.6311, 0], ["Cr", "3k", 0.2052, 0.1946, 0.5], ["Cr", "3k", 0.5178, 0.1439, 0.5], ["P", "1a", 0, 0, 0], ["P", "3j", 0.4371, 0.284, 0], ["P", "3k", 0.1641, 0.4556, 0.5]], "relaxed_in": "r²SCAN", "starting_structure": "a calculated one from the Materials Project"}, "values": {"magnetic_order": "ferrimagnetic", "kind_of_order_is_decided_in_this_method": false, "net_moment_μB_per_formula_unit": 0.59, "magnetisation_T": 0.028, "site_moments_μB": {"Cr1": [1.03, -1.94, -2.37], "Cr2": [2.33, -1.78, -1.9], "Cr3": [2.9, 2.77, -2.75], "Cr4": [2.53, 2.39, -2.48], "P2": [0.0, -0.07], "P3": 0.03}, "spin_polarisation_at_fermi_level_percent": 18, "list_of_orders": [{"order": "the ground state's order (spins opposed in 2/3 of the Cr4–Cr4 pairs at 2.69 Å, 1/3 of the Cr1–Cr4 pairs at 2.70 Å, 2/3 of the Cr2–Cr2 pairs at 2.80 Å, 2/3 of the Cr1–Cr2 pairs at 2.80 Å and none at 4.89 Å)", "energy_meV_per_magnetic_atom": -64}, {"order": "spins opposed in 2/3 of the Cr4–Cr4 pairs at 2.69 Å, 1/3 of the Cr1–Cr4 pairs at 2.70 Å, 2/3 of the Cr2–Cr2 pairs at 2.80 Å, 2/3 of the Cr1–Cr2 pairs at 2.80 Å and 2/3 at 4.89 Å", "energy_meV_per_magnetic_atom": -62}, {"order": "spins opposed in 2/3 of the Cr4–Cr4 pairs at 2.69 Å, 2/3 of the Cr1–Cr4 pairs at 2.70 Å, 2/3 of the Cr2–Cr2 pairs at 2.80 Å, all of the Cr1–Cr2 pairs at 2.80 Å and 1/3 at 4.89 Å", "energy_meV_per_magnetic_atom": -58}, {"order": "spins opposed in none of the Cr4–Cr4 pairs at 2.69 Å, all of the Cr1–Cr4 pairs at 2.70 Å, none of the Cr2–Cr2 pairs at 2.80 Å, all of the Cr1–Cr2 pairs at 2.80 Å and all at 4.89 Å", "energy_meV_per_magnetic_atom": 0}]}, "ground_state": {"method": "r²SCAN", "program": "dft", "energy_above_hull_meV_per_atom": 32}, "notes_on_the_results": {"notes": ["By their coarse meshes of k-points, the list's energies can be several meV off.", "The magnetic order is undecided, since the lowest states are too close to rank with confidence. One of them has a net moment of 5.6 μB per formula unit, and the values are for another. Spins are opposed in 2/3 of the Cr4–Cr4 pairs at 2.69 Å and in 1/3 of the Cr1–Cr4 pairs at 2.70 Å.", "This is the lowest state found from 101 collinear starts. The list's distances and energies, per Cr, are from rougher runs with fewer k-points, on one structure close to the final one. With the two compared states relaxed and with the full k-points, this state lies 17.8 meV per Cr below the state that parallel spins led to. Some spins of a parallel start turned over by themselves, so there is no relaxed parallel state to compare with. The list leaves out further states, from −48 up.", "By our own fit to the orders' energies, the couplings compete. So a non-collinear order, which this search leaves out, is likely to be lower.", "In its magnetic order, a distortion strains the crystal by up to 0.5% and shifts atoms by up to 0.06 Å, which is averaged out in the structure that is given."]}}